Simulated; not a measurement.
{"formula": "HgS", "space_group": "F-43m", "property": "point defect", "of": {"defect": "P on S's site"}, "method": {"name": "HSE06 supercell at one k-point, with the atoms held where r²SCAN+rVV10 left them after a search in PBEsol, and corrected for its size", "program": "VASP 6.6.1, with our DFT code for the band gap and the permittivities, our DFT code for the step to the valence-band top, and pydefect 0.10.1 for the correction", "known_error": "Only two deep acceptors' levels were checked, which were 0.06 and 0.13 eV deeper than measured; those tests had no host whose gap r²SCAN closes. Any check of this hybrid's levels against measurement, here or in the notes, used r²SCAN's step from the supercell's highest filled level to the valence-band top. None was repeated with the hybrid's own step, which is used here. That step is calculated in our DFT code, and is taken to be the same in VASP."}, "notes": ["Only the nearest neighbours are listed, so longer bonds may be left out.", "The remaining notes are on the crystal's structure and ground state.", "A real form can lie above another if it is made at high pressure or temperature. DFT can also misrank two forms, as r²SCAN puts rutile above anatase, and hcp Co above bcc."], "caution": "Some of these results are doubtful; see the notes after them.", "values": {"host_band_gap_eV": 0.39, "stable_charges": [2, 1, -1], "further_charges_may_be_stable": true, "transition_levels": [{"charges": "+2/+1", "above_valence_band_eV": 0.11, "below_conduction_band_eV": 0.28}, {"charges": "+1/-1", "above_valence_band_eV": 0.32, "below_conduction_band_eV": 0.08}]}, "structure": {"cell": {"a": 5.895}, "sites": [["Hg", "4a", 0, 0, 0], ["S", "4c", 0.25, 0.25, 0.25]], "relaxed_in": "r²SCAN+rVV10", "starting_structure": "a measured one from the Crystallography Open Database"}, "ground_state": {"method": "r²SCAN+rVV10", "program": "our DFT code", "energy_above_hull_meV_per_atom": 42, "magnetic_order": "none"}, "notes_on_the_results": {"notes": ["Charges from +3 to −1 were calculated, in a supercell of 54 atoms whose images lie 12.5 Å apart. There, at one mean-value k-point, away from Γ, VASP relaxed 15 defect structures with PBEsol, and then, with r²SCAN+rVV10, the best at each charge that the defect held. A relaxation stops, often at its first step in the second functional, once it is predicted to gain under 4 meV more in the first or 8 meV in the second, and that gain is counted. One that runs out of steps may have up to 50 meV left. The size correction (after Kumagai and Oba) uses a static permittivity of 18.9, from our DFT code's perturbation theory with r²SCAN. That functional gives this crystal next to no gap, so the permittivity is a rough one, from a coarse k-mesh that avoids the points of high symmetry, and with the response to a field in HSE06.", "VASP then ran HSE06 on five of the defect's structures and on the perfect cell, with the atoms held. Those are the states that were stable in r²SCAN or might become so, and the hybrid hasn't tested any other charge. The valence-band top is the perfect cell's highest level, moved by HSE06's own step from its k-point to the true top, and the gap of 0.4 eV is HSE06's by our DFT code. Spin–orbit coupling is left out, and may narrow that gap by up to a few tenths of an eV. The step from the perfect cell's highest filled level to the valence-band top is 0.14 eV, by two HSE06 runs in our DFT code on r²SCAN+rVV10's structures: the perfect supercell at its one k-point, and the crystal's own cell on a k-mesh. Having only one k-point shifts that level, usually downwards through the exact exchange, and counting the step from it cancels that error.", "As the Fermi level rises through the gap, the defect's charge goes from +2 to +1, then −1. (+2/+1) lies 0.11 eV above the valence-band top and 0.28 eV below the conduction-band bottom. (+1/−1) lies 0.32 eV above the valence-band top and 0.08 eV below the conduction-band bottom. It takes more than one electron at once, but there the charge 0 lies 0.06 eV higher, so near that a negative U isn't shown.", "Counting from the valence-band top, the study from r²SCAN+rVV10's energies, in the same gap, has (+2/+1) at 0.18 eV; (+1/−1) at 0.30 eV.", "At a charge of −1, it has 4 Hg at 2.43 Å, where S had 4 Hg at 2.55 Å. At a charge of +1, it has 1 S at 2.15 Å and 3 Hg at 2.46 Å, where S had 4 Hg at 2.55 Å (of which 1 Hg is now 3.76 Å away), and lies 1.1 Å off the site, and one Hg atom has moved 1.1 Å off its site. At a charge of +2, with one unpaired electron and 54% of the atoms' spin on one P and one S, it has 1 S at 2.06 Å and 3 Hg at 2.45 to 2.73 Å, where S had 4 Hg at 2.55 Å (of which 1 Hg is now 3.92 Å away), and lies 1.1 Å off the site, and one Hg atom has moved 1.1 Å off its site.", "That near the valence-band top, and at so high a charge, (+2/+1) may not lie in the gap at all, given the error of the correction for the cell's size.", "The level (+1/−1) lies so near the conduction-band bottom that the charge −1 may not be stable.", "The remaining notes are on the crystal's structure and ground state.", "The crystal lies 42 meV per atom above another structure of this formula, a measured one (COD 9012082) in space group P3_221.", "The ground state's bands, in r²SCAN+rVV10, touch or overlap only slightly, and that functional can close a real gap."]}, "run_times": {"this_property": ["Our DFT code, r²SCAN single point, 2 runs (2 atoms): 3 s (6×6×6 k-mesh) and 6 s (16×16×16 k-mesh) on 4 vCPUs (AMD EPYC).", "Our DFT code, r²SCAN single point with band energies, 4 runs (2 atoms): from 3 s (1,024 k-points, bands at 2 k-points) to 8 s (1,024 k-points, bands at 413 k-points) on 4 vCPUs (AMD EPYC), summing to 21 s.", "Our DFT code, HSE06 single point (2 atoms, 7×7×7 k-mesh): 6 s on 16 vCPUs (AMD EPYC).", "Our DFT code, HSE06 single point with band energies, 2 runs (2 atoms, 7×7×7 k-mesh, bands at 2 k-points): 10 to 11 s each on 16 vCPUs (AMD EPYC).", "Our DFT code, r²SCAN DFPT permittivity and Born charges with their ground state, stopped by an error (2 atoms, 6×6×6 k-mesh): 4 s on 16 vCPUs (AMD EPYC).", "Our DFT code, HSE06 DFPT permittivity and Born charges with their ground state (2 atoms, 6×6×6 k-mesh): 3.8 min on 16 vCPUs (AMD EPYC).", "Our DFT code, r²SCAN DFPT Γ-point phonons with their ground state (2 atoms, 6×6×6 k-mesh): 19 s on 4 vCPUs (AMD EPYC).", "pydefect, finite-size charge corrections, 20 runs: 2 to 3 s each on 4 vCPUs, summing to 50 s.", "Our DFT code, HSE06 single point of the perfect supercell for the step to the valence-band top (54 atoms, 1 k-point): 1.9 min on 16 vCPUs (Intel Xeon).", "Our DFT code, HSE06 single point with band edges for the step to the valence-band top (2 atoms, 576 k-points): 46 s on 16 vCPUs (Intel Xeon).", "Its runs, timed or not, include those on the perfect crystal, and the semilocal search for the defect's structures."]}}